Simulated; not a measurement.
{"formula": "TiPS", "space_group": "Immm", "property": "band gap", "method": {"name": "HSE06, without phonons or spin–orbit coupling", "program": "dft", "known_error": "In our tests HSE06 closed several narrow gaps, of up to 0.3 eV, and an optical one of 0.75 eV. A zero can also be false where the real crystal has a lower symmetry."}, "notes": ["The calculation keeps the crystal's symmetry, so it could miss a gap that needs orbitals or charges to order, or atoms to pair."], "caution": "The crystal's structure or ground state is in some doubt; see the notes after the results.", "values": {"band_gap_eV": 0.0}, "structure": {"cell": {"a": 3.348, "b": 4.731, "c": 11.707}, "sites": [["Ti", "4i", 0, 0, 0.3681], ["P", "4g", 0, 0.2356, 0], ["S", "4j", 0.5, 0, 0.2125]], "relaxed_in": "r²SCAN", "starting_structure": "a calculated one from the Alexandria database"}, "ground_state": {"method": "r²SCAN", "program": "dft", "energy_above_hull_meV_per_atom": 21, "band_gap_eV": 0.0, "magnetic_order": "none"}, "notes_on_the_results": {"notes": ["The valence and conduction bands overlap, by at least 0.10 eV.", "The remaining notes are on the crystal's structure and ground state.", "The ground state's bands, in r²SCAN, touch or overlap only slightly, and that functional can close a real gap."]}, "run_times": {"this_property": ["HSE06 single point with band energies (6 atoms, 243 k-points, bands at 13 k-points): 21 s on 16 vCPUs (AMD EPYC).", "HSE06 single point (6 atoms, 243 k-points): 16 s on 16 vCPUs (AMD EPYC).", "Together these used 9.9 vCPU-minutes."]}}